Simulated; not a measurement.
{"formula": "Zn3TeO6", "space_group": "C2/c", "property": "elastic stiffness", "method": {"name": "r²SCAN, from the stresses under strains of about 1% with the atoms relaxed, at 0 K", "program": "dft", "known_error": "In our tests of r²SCAN on semiconductors and insulators without moments, the bulk modulus was typically 6% from the measured one (167 crystals), and the shear modulus 4%, mostly too high (57)."}, "notes": ["The constants are the independent ones, in Voigt's notation, with x along a and y in the plane of a and b.", "The first three moduli are a polycrystal's, as Hill's means of Reuss's and Voigt's bounds, and they give the sound speeds and the Debye temperature. The hydrostatic bulk modulus is a single crystal's, in the limit of zero pressure. The minimum conductivity is Cahill's estimate of what vibrations alone would carry in the same solid fully disordered, at high temperature, and isn't the crystal's.", "An elastically stable crystal can still have unstable vibrations.", "The values leave out spin–orbit coupling.", "The remaining notes are on the crystal's structure and ground state.", "A real form can lie above another if it is made at high pressure or temperature. DFT can also misrank two forms, as r²SCAN puts rutile above anatase, and hcp Co above bcc.", "The gap of an oxide of Zn, Cd, In or tetravalent Sn in r²SCAN is often half the real one."], "caution": "The crystal's structure or ground state is in some doubt; see the notes after the results.", "values": {"bulk_modulus_GPa": 137, "shear_modulus_GPa": 54.7, "young_modulus_GPa": 145, "poisson_ratio": 0.32, "elastically_stable": true, "elastic_constants_GPa": {"C11": 212, "C12": 95.8, "C13": 92.6, "C22": 255, "C23": 108, "C33": 188, "C44": 66.9, "C55": 47.4, "C66": 48.6, "C15": -22.3, "C25": 0.0, "C35": -2.3, "C46": 8.7}, "density_g_per_cm3": 6.15, "hydrostatic_bulk_modulus_GPa": 134, "bulk_modulus_bounds_GPa": [134, 139], "shear_modulus_bounds_GPa": [52.9, 56.4], "universal_anisotropy_index": 0.37, "bulk_over_shear_modulus": 2.5, "young_moduli_along_x_y_z_GPa": [148, 180, 126], "linear_compressibilities_along_x_y_z_per_TPa": [2.83, 1.56, 3.05], "longitudinal_sound_speed_km_per_s": 5.84, "transverse_sound_speed_km_per_s": 2.98, "mean_sound_speed_km_per_s": 3.34, "debye_temperature_K": 443, "minimum_lattice_thermal_conductivity_W_per_m_K": 1.3}, "structure": {"cell": {"a": 14.878, "b": 8.848, "c": 10.352, "beta": 93.03}, "sites": [["Zn", "4e", 0, 0.2006, 0.25], ["Zn", "8f", 0.0263, 0.3498, 0.5507], ["Zn", "8f", 0.1367, 0.1383, 0.7575], ["Zn", "8f", 0.1626, 0.2652, 0.0576], ["Zn", "8f", 0.2036, 0.1384, 0.4265], ["Te", "4a", 0, 0, 0], ["Te", "8f", 0.1641, 0.4978, 0.3039], ["O", "8f", 0.0708, 0.0215, 0.1583], ["O", "8f", 0.0715, 0.1603, 0.9288], ["O", "8f", 0.0733, 0.1639, 0.4396], ["O", "8f", 0.0729, 0.4978, 0.9277], ["O", "8f", 0.1004, 0.343, 0.2035], ["O", "8f", 0.1094, 0.3423, 0.7], ["O", "8f", 0.2249, 0.3456, 0.9031], ["O", "8f", 0.2368, 0.3493, 0.3985], ["O", "8f", 0.2421, 0.0194, 0.8202]], "relaxed_in": "r²SCAN", "starting_structure": "a measured one from the Crystallography Open Database"}, "ground_state": {"method": "r²SCAN", "program": "dft", "energy_above_hull_meV_per_atom": 6, "magnetic_order": "none"}, "notes_on_the_results": {"notes": ["The remaining notes are on the crystal's structure and ground state.", "The crystal lies 6 meV per atom above another structure of this formula, one built by analogy with a form of Zn₂CoTeO₆, in space group C2/c too but with its atoms arranged differently."]}, "run_times": {"this_property": ["r²SCAN relaxation in a fixed cell for the elastic constants, 6 runs (60 atoms, 36 k-points): from 48 s (5 steps) to 91 s (6 steps) on 16 vCPUs, summing to 6.6 min.", "r²SCAN relaxation in a fixed cell for the elastic constants, 3 runs (60 atoms, 36 k-points): from 4 s (1 step) to 6 s (5 steps) on one H100 GPU, summing to 15 s.", "Together these used 1.8 vCPU-hours and 15 s of an H100."]}}